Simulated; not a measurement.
{"formula": "Ca2Ti3O8", "space_group": "P6_3mc", "property": "phonon spectrum", "method": {"name": "harmonic phonons by finite displacements in r²SCAN", "program": "Our DFT code for the forces and phonopy 4.13 for the interpolation, with our own scripts for the force constants and sums", "known_error": "In our tests of r²SCAN, 11 of 136 crystals with a measured structure had an imaginary mode, and in 7 crystals whose lowest mode was at 20i to 73i cm⁻¹, VASP's lay within 9 cm⁻¹ of it."}, "notes": ["The force constants are from frozen waves at 4 distinct wavevectors, on a superlattice that is at least 12 Å across.", "The LO–TO splitting is from Born charges and ε∞ found by perturbation theory in our DFT code with r²SCAN.", "The optical frequencies at Γ are without the shift of the longitudinal modes.", "The zone's boundary is listed only where a wave doubles the cell.", "The dispersion's lines are in the reciprocal axes of the conventional cell, and run from Γ up to the wave that doubles the primitive cell. A point with * is interpolated, which is least sure for the lowest branches, and can make a real mode imaginary. At ζ = 0 the longitudinal modes have their shift for that direction.", "A negative frequency is an imaginary one.", "The remaining notes are on the crystal's structure and ground state.", "The gap in r²SCAN is typically 20 to 30% too narrow, by our tests."], "caution": "Some of these results are doubtful; see the notes after them.", "structure": {"cell": {"a": 6.039, "c": 10.481}, "sites": [["Ca", "2b", "1/3", "2/3", 0], ["Ca", "2b", "1/3", "2/3", 0.4056], ["Ti", "6c", 0.163, 0.837, 0.6846], ["O", "2a", 0, 0, 0.0859], ["O", "2b", "1/3", "2/3", 0.785], ["O", "6c", 0.1558, 0.8442, 0.2748], ["O", "6c", 0.4772, 0.5228, 0.5804]], "relaxed_in": "r²SCAN", "starting_structure": "a calculated one from the Materials Project"}, "values": {"has_imaginary_modes": true, "most_imaginary_frequency_cm-1": -105, "most_imaginary_at": "Γ", "highest_frequency_cm-1": 731, "optical_frequencies_at_gamma_cm-1": [-105, -105, -45, -45, -42, -42, 61, 61, 66, 66, 81, 81, 150, 170, 170, 201, 205, 205, 215, 215, 217, 217, 220, 255, 255, 261, 266, 270, 271, 271, 289, 292, 292, 309, 309, 349, 370, 370, 373, 375, 376, 376, 376, 429, 429, 432, 432, 448, 455, 469, 469, 475, 475, 517, 521, 528, 528, 530, 530, 534, 543, 560, 567, 567, 568, 568, 576, 626, 652, 652, 652, 652, 695, 707, 715], "highest_longitudinal_frequency_at_gamma_cm-1": 731, "frequencies_at_zone_boundary_cm-1": {"A": [-105, -105, -43, -43, -43, -43, 38, 38, 38, 38, 71, 71, 71, 71, 103, 103, 192, 192, 192, 192, 208, 208, 215, 215, 215, 215, 261, 261, 261, 261, 268, 268, 301, 301, 301, 301, 307, 307, 363, 363, 374, 374, 374, 374, 374, 374, 430, 430, 430, 430, 459, 459, 472, 472, 472, 472, 523, 523, 529, 529, 529, 529, 544, 544, 568, 568, 568, 568, 586, 586, 652, 652, 652, 652, 699, 699, 720, 720], "M": [-77, -75, 67, 73, 82, 91, 104, 110, 111, 142, 159, 168, 171, 171, 182, 192, 194, 201, 221, 226, 227, 233, 240, 244, 258, 268, 283, 289, 299, 299, 300, 302, 319, 320, 327, 328, 333, 336, 348, 348, 358, 358, 363, 368, 384, 388, 417, 418, 420, 422, 431, 437, 447, 450, 460, 471, 502, 522, 528, 529, 530, 533, 552, 568, 569, 577, 577, 593, 620, 626, 642, 645, 649, 657, 673, 674, 717, 721], "L": [-76, -76, 70, 70, 85, 85, 95, 95, 133, 133, 168, 168, 178, 178, 185, 185, 192, 192, 226, 226, 235, 235, 240, 240, 256, 256, 286, 286, 293, 293, 305, 305, 325, 325, 325, 325, 334, 334, 352, 352, 353, 353, 366, 366, 385, 385, 418, 418, 420, 420, 434, 434, 449, 449, 465, 465, 516, 516, 528, 528, 531, 531, 557, 557, 569, 569, 586, 586, 630, 630, 644, 644, 654, 654, 672, 672, 716, 716]}, "dispersion_cm-1": {"(ζ, 0, 0)": {"ζ = 0": [-105, -105, -45, -42, -42, 0, 0, 0, 60, 61, 61, 66, 81, 81, 150, 170, 170, 179, 201, 205, 211, 215, 217, 217, 220, 255, 255, 261, 266, 270, 271, 271, 289, 289, 292, 309, 309, 349, 370, 370, 373, 375, 376, 376, 376, 425, 429, 432, 432, 448, 455, 468, 469, 475, 475, 513, 517, 521, 528, 528, 530, 534, 543, 543, 560, 567, 567, 568, 576, 626, 649, 652, 652, 652, 695, 707, 715, 731], "ζ = 1/4*": [-80, -76, 41, 54, 64, 74, 97, 110, 113, 119, 123, 131, 138, 141, 166, 181, 192, 194, 201, 205, 211, 223, 225, 233, 238, 249, 256, 258, 267, 268, 284, 287, 309, 315, 316, 329, 351, 355, 361, 364, 369, 371, 372, 374, 374, 412, 415, 420, 423, 439, 441, 454, 458, 458, 472, 484, 508, 517, 529, 530, 531, 533, 539, 547, 565, 566, 572, 582, 602, 623, 649, 650, 662, 664, 682, 685, 711, 727], "ζ = 1/2": [-77, -75, 67, 73, 82, 91, 104, 110, 111, 142, 159, 168, 171, 171, 182, 192, 194, 201, 221, 226, 227, 233, 240, 244, 258, 268, 283, 289, 299, 299, 300, 302, 319, 320, 327, 328, 333, 336, 348, 348, 358, 358, 363, 368, 384, 388, 417, 418, 420, 422, 431, 437, 447, 450, 460, 471, 502, 522, 528, 529, 530, 533, 552, 568, 569, 577, 577, 593, 620, 626, 642, 645, 649, 657, 673, 674, 717, 721]}, "(ζ, ζ, 0)": {"ζ = 0": [-105, -105, -45, -42, -42, 0, 0, 0, 60, 61, 61, 66, 81, 81, 150, 170, 170, 179, 201, 205, 211, 215, 217, 217, 220, 255, 255, 261, 266, 270, 271, 271, 289, 289, 292, 309, 309, 349, 370, 370, 373, 375, 376, 376, 376, 425, 429, 432, 432, 448, 455, 468, 469, 475, 475, 513, 517, 521, 528, 528, 530, 534, 543, 543, 560, 567, 567, 568, 576, 626, 649, 652, 652, 652, 695, 707, 715, 731], "ζ = 1/3*": [76, 76, 85, 94, 94, 132, 139, 139, 143, 152, 170, 170, 182, 182, 184, 191, 191, 202, 202, 213, 245, 245, 250, 250, 257, 275, 283, 283, 296, 296, 304, 308, 308, 310, 320, 323, 323, 323, 345, 345, 350, 354, 354, 369, 403, 406, 408, 408, 422, 424, 424, 427, 435, 435, 462, 462, 494, 505, 524, 524, 537, 551, 562, 562, 570, 584, 584, 596, 625, 625, 640, 640, 662, 666, 666, 668, 711, 711], "ζ = 1/2": [-77, -75, 67, 73, 82, 91, 104, 110, 111, 142, 159, 168, 171, 171, 182, 192, 194, 201, 221, 226, 227, 233, 240, 244, 258, 268, 283, 289, 299, 299, 300, 302, 319, 320, 327, 328, 333, 336, 348, 348, 358, 358, 363, 368, 384, 388, 417, 418, 420, 422, 431, 437, 447, 450, 460, 471, 502, 522, 528, 529, 530, 533, 552, 568, 569, 577, 577, 593, 620, 626, 642, 645, 649, 657, 673, 674, 717, 721]}, "(0, 0, ζ)": {"ζ = 0": [-105, -105, -45, -45, -42, -42, 0, 0, 0, 61, 61, 66, 66, 81, 81, 150, 170, 170, 202, 205, 205, 215, 215, 217, 217, 220, 255, 255, 266, 270, 271, 271, 289, 292, 292, 309, 309, 319, 349, 370, 370, 373, 375, 376, 376, 376, 429, 429, 432, 432, 455, 465, 469, 469, 475, 475, 517, 521, 528, 528, 530, 530, 538, 560, 567, 567, 568, 568, 576, 591, 652, 652, 652, 652, 695, 707, 715, 722], "ζ = 1/4*": [-105, -105, -44, -44, -42, -42, 18, 18, 54, 56, 56, 68, 68, 77, 77, 138, 178, 178, 203, 203, 203, 214, 214, 215, 216, 216, 256, 256, 266, 268, 268, 269, 295, 295, 296, 307, 307, 315, 354, 371, 371, 372, 373, 375, 375, 375, 429, 429, 431, 431, 456, 463, 470, 470, 474, 474, 519, 523, 528, 528, 530, 530, 538, 553, 567, 567, 568, 568, 580, 590, 652, 652, 652, 652, 696, 704, 717, 722], "ζ = 1/2": [-105, -105, -43, -43, -43, -43, 38, 38, 38, 38, 71, 71, 71, 71, 103, 103, 192, 192, 192, 192, 208, 208, 215, 215, 215, 215, 261, 261, 261, 261, 268, 268, 301, 301, 301, 301, 307, 307, 363, 363, 374, 374, 374, 374, 374, 374, 430, 430, 430, 430, 459, 459, 472, 472, 472, 472, 523, 523, 529, 529, 529, 529, 544, 544, 568, 568, 568, 568, 586, 586, 652, 652, 652, 652, 699, 699, 720, 720]}}, "density_of_states": {"bin_width_cm-1": 40, "percent_of_modes": [0, 4, 5, 4, 7, 7, 7, 6, 8, 6, 8, 6, 3, 7, 6, 2, 7, 3, 0], "percent_imaginary": 1.6}, "mean_frequency_cm-1": null, "zero_point_energy_meV_per_atom": null, "vibrational_entropy_J_per_K_mol_atoms": null, "isochoric_heat_capacity_J_per_K_mol_atoms": null}, "ground_state": {"method": "r²SCAN", "program": "our DFT code", "energy_above_hull_meV_per_atom": 116, "magnetic_order": "none"}, "notes_on_the_results": {"notes": ["There are imaginary modes at 4 of the 4 wavevectors that were calculated. The lowest calculated mode is 105i cm⁻¹ at Γ. It has 94% of its kinetic energy on Ti, and moves the atoms mostly perpendicular to c. Ti moves furthest. So the crystal would distort at 0 K, unless zero-point motion prevents it. Heat can make such a structure stable, which harmonic phonons can't show.", "The sums over the modes don't count as values, since they need every mode to be real. With every imaginary mode, which is 1.6% of all, taken as a real one of the same size, the sums over the zone give a mean frequency of 362 cm⁻¹, a zero-point energy of 67.3 meV per atom, and at 298 K an entropy of 19.0 and a heat capacity of 19.0 J/(K·mol of atoms). The lowest gap in the spectrum runs from 630 to 639 cm⁻¹.", "The remaining notes are on the crystal's structure and ground state.", "Another structure of this formula, one from the Materials Project in space group C2/m, lies 107 meV per atom below the crystal."]}, "run_times": {"this_property": ["Our DFT code, r²SCAN single point (26 atoms, 144 k-points): 27 s on 4 vCPUs (AMD EPYC).", "Our DFT code, r²SCAN single point, 76 runs: from 26 s (26 atoms, 144 k-points) to 95 s (52 atoms, 72 k-points) on 16 vCPUs, summing to 70 min.", "Our DFT code, r²SCAN DFPT permittivity and Born charges with their ground state (26 atoms, 48 k-points, further k-points of its own for the field's response): 22 s on 16 vCPUs (AMD EPYC).", "phonopy, phonon spectrum and thermal properties from given force constants (26 atoms): 7 s on 4 vCPUs (AMD EPYC).", "phonopy, phonon density of states from given force constants (26 atoms): 4 s on 4 vCPUs (AMD EPYC).", "phonopy, phonon dispersion from given force constants (26 atoms): 2 s on 4 vCPUs (AMD EPYC).", "Together these used 19 vCPU-hours."]}}